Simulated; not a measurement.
{"formula": "NaLiZn2Br6", "space_group": "C2/c", "property": "refractive index and optical absorption", "method": {"name": "r²SCAN+rVV10 by independent particles, moved to HSE06's gap, without excitons, local fields, phonons or spin–orbit coupling", "program": "dft", "known_error": "In our tests on 54 crystals with direct gaps over 1.2 eV, it missed the refractive index measured below the gap by 3% on average, while Abbe numbers were about a quarter too high, and absorption near the edge was often only half the measured."}, "notes": ["The onsets rest on HSE06's gap, which is too narrow in such halides, and leave out excitons, which lower a real edge and so take back part of that error. In our tests on five, that gap lay from 1.5 eV under the measured edge of absorption to 0.3 above it.", "The remaining notes are on the crystal's structure and ground state.", "The gap of a halide in r²SCAN+rVV10 is typically 25 to 35% too narrow, by our tests."], "caution": "Some of these results are doubtful; see the notes after them.", "values": {"refractive_index_at_long_wavelengths": 1.83, "electronic_permittivity": 3.33, "refractive_index_at_589_nm": 1.86, "birefringence_at_long_wavelengths": 0.007, "birefringence_at_589_nm": 0.007, "abbe_number": 31, "onset_of_direct_absorption_at_1_per_μm_eV": 4.59, "onset_above_band_gap_eV": 0.12, "onset_of_direct_absorption_at_10_per_μm_eV": 5.45, "direct_absorption_at_589_nm_per_μm": 0, "efficiency_of_an_ideal_solar_cell_0.5_μm_thick_by_direct_absorption_percent": 0.0}, "structure": {"cell": {"a": 13.03, "b": 12.209, "c": 6.861, "beta": 101.01}, "sites": [["Na", "4e", 0, 0.0948, 0.25], ["Li", "4e", 0, 0.7372, 0.25], ["Zn", "8f", 0.1914, 0.4126, 0.2873], ["Br", "8f", 0.1211, 0.0917, 0.6444], ["Br", "8f", 0.1228, 0.2574, 0.1017], ["Br", "8f", 0.1315, 0.4192, 0.6066]], "relaxed_in": "r²SCAN+rVV10", "starting_structure": "a calculated one from the Alexandria database"}, "ground_state": {"method": "r²SCAN+rVV10", "program": "dft", "energy_above_hull_meV_per_atom": 22, "magnetic_order": "none"}, "notes_on_the_results": {"notes": ["Every transition is moved up by 0.72 eV, which makes the least direct gap 4.47 eV, as in HSE06. That is also its band gap.", "The transition across r²SCAN+rVV10's least direct gap, at Γ, is allowed: its Kane energy 2|p|²/m is 1.74 eV, as a mean over polarisations.", "Some polarisation reaches 1 per μm at 4.49 eV, and at 4.78 eV all of them do, a spread of 0.30 eV. The first polarisation lies at 22° from a and the last at 34° from c, 89° apart.", "Up to 11 eV, the mean ε₂, smoothed by 0.1 eV, has a peak of 5.5 at 8.8 eV.", "Spin–orbit coupling, which is left out, narrows the band gap by 0.08 eV, and may move the onsets by as much.", "The remaining notes are on the crystal's structure and ground state.", "The crystal's relaxation moved far from the starting structure."]}, "run_times": {"this_property": ["HSE06 single point with band energies (20 atoms, 12 k-points, bands at 3 k-points): 21 s on 16 vCPUs (Intel Xeon).", "r²SCAN+rVV10 single point with independent-particle optics (20 atoms, 30 k-points, 15-point k-mesh for the optics, 174 bands, k·p interpolation between the k-points): 1.7 min on 4 vCPUs (Intel Xeon).", "r²SCAN+rVV10 single point with independent-particle optics (20 atoms, 30 k-points, 1 k-point for the optics, 48 empty bands): 28 s on 16 vCPUs (Intel Xeon).", "Together these used 20 vCPU-minutes."]}}